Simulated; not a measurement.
{"formula": "Ti2AuZn", "space_group": "Pmmm", "property": "altermagnetism and spin splitting", "method": {"name": "r²SCAN", "program": "dft", "known_error": "Its classing of a given order agreed with a second analysis for all 137 antiferromagnets in our tests, so it is as sure as the calculated order and structure."}, "notes": ["These values belong to the calculated collinear order, which may well not be the real one, and another order would have others.", "The values leave out spin–orbit coupling.", "The remaining notes are on the crystal's structure and ground state.", "r²SCAN can give a metal moments that are too large, or that the real one lacks, and can choose the wrong order."], "caution": "The crystal's structure or ground state is in some doubt; see the notes after the results.", "values": {"is_altermagnet": false, "largest_spin_moment_within_a_sphere_μB": 0.77}, "structure": {"cell": {"a": 2.887, "b": 3.923, "c": 5.702}, "sites": [["Ti", "2q", 0, 0, 0.2577], ["Au", "1f", 0.5, 0.5, 0], ["Zn", "1h", 0.5, 0.5, 0.5]], "relaxed_in": "r²SCAN", "starting_structure": "a calculated one from the Alexandria database"}, "ground_state": {"method": "r²SCAN", "program": "dft", "energy_above_hull_meV_per_atom": 27, "magnetic_order": "antiferromagnetic"}, "notes_on_the_results": {"notes": ["In the calculated order, spins are parallel out to 2.94 Å, and opposed in all of the Ti–Ti pairs at 3.92 Å and in none at 4.00 Å. The real crystal's pattern can be another.", "It isn't an altermagnet, since a translation takes one spin's atoms to the other's, which makes the two spins' bands the same at every k-point. None of the orders that were searched is one.", "The remaining notes are on the crystal's structure and ground state.", "The crystal's relaxation began in space group P4/mmm with 4 atoms in the primitive cell, and didn't keep that symmetry.", "The pattern of the opposed spins is in doubt, since the order that was lowest in rougher runs seems to lack a change of structure by which the ground state gained.", "Against the structure on which the magnetic orders were first compared, the lowest one's relaxation strains the crystal by up to 17.6%."]}}